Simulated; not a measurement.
{"material": "amorphous Hf₂Si₂O₅N₂", "defect": "Al in place of Hf", "method": "These results are calculated by density functional theory, in the hybrid HSE06 unless a key names another functional. The film is modelled by 6 periodic cells, with no surface, which were chosen from 12 for a low energy, a wide gap and few dangling bonds. First the learned potential PET-MAD-S 1.6 quenched them from the melt at about 70 K/ps, with springs to keep hot anions from pairing. r²SCAN then aged each by keeping whichever of over 100 local disturbances lowered it, and r²SCAN+rVV10 relaxed it to zero stress. Plain r²SCAN then relaxed its atoms once more. Each site is a random Hf atom of a cell. The film only relaxes about the defect, and isn't melted or annealed with it, so an impurity that was there during growth may be bonded otherwise. Our plane-wave PAW DFT code relaxed each charge at fixed volume and spin, first in r²SCAN (500 eV) from distorted starts and from the neighbouring charges' structures, and then in HSE06 (450 eV) from the best of those, at Γ. Spin–orbit coupling and zero-point motion are left out. Charged cells have Kumagai and Oba's correction, and vertical levels that of Gake et al., both in our own code, with the film's dielectric constants from perturbation theory in r²SCAN, at Γ in one to three of its cells.", "known_error": "In our tests, mostly on vacancies, H and main-group guests in oxides and nitrides, a site's thermodynamic level in HSE06 moved by 0.05 eV in VASP at the same structures (root mean square), by 0.2 in a cell four times as large, and by 0.2 with 60% more starts, which moved a mean of six sites by 0.1. Most hardly moved, and a few by 1 eV or more. Those starts moved HSE06's vertical levels by 0.4 eV, and formation energies in both HSE06 and r²SCAN by 0.2, apart from two sites in Si₃N₄. Where we compared them, HSE06's gaps of such cells lay from about 1.5 eV under measured ones (SiO₂ and AlN) to about 1 over (Nb₂O₅), so whether a level near an edge is in a real film's gap isn't settled.", "check_against_measurements": "We found no measured level of an identified defect in an amorphous nitride. In HSE06, eleven vertical levels in amorphous oxides were 0.9 eV from measured absorption, photoemission and detrapping energies (root mean square), which misses our bar of 0.6, though an absorption also has the attraction that these leave out. The error in a change was 1.2 eV, against 2.1 for predicting none. HSE06's thermodynamic levels in two silicate glasses failed against redox potentials in melts: under 80% of pairs were in order, and changes were worse than predicting none. A melt compensates each charge and these cells don't, and the errors follow the defect's charge, by about 1 eV for each unit.", "definitions": "A level is the Fermi level at which two relaxed charges are equal in energy, whatever barrier lies between them. A vertical level keeps the atoms of its first charge, and has no attraction between electron and hole. Each method's edges are its own highest filled and lowest empty levels of the same cell with nothing added. They can be tail states, and they and the film's own traps can lie on the miscoordinated atoms that a fast quench leaves. U is the level at which a charge gains an electron less that at which it loses one. It is given only at sites where every carrier is on or beside the defect, and the spin on the Al changes in both steps with no bond between anions made or broken, so its mean needn't be the difference of the mean levels. A carrier counts as spread if under about half of it lies in a sphere of 15 atoms' volume. So small a cell can't hold a shallow, hydrogen-like state. A state with no unpaired electron is spin-restricted. Each method has its own state of each charge, which is the lowest that it found, except that one with a spread carrier has to be 0.7 eV lower to count, and one with a carrier trapped elsewhere 0.5 eV. Charges that weren't tried can be lower, as the film itself can trap further carriers. A bond is any contact within 0.45 Å of the covalent radii's sum that no third atom bridges at over 80°. Formation energies have the Fermi level at the method's own valence edge, and exchange atoms with fcc Al and hcp Hf. They leave out what the glass itself gained, where undoing the defect shows a gain. If the Al held all the change, its formal valence would be the charge plus 4. An atom's spin or share is that in its Voronoi cell.", "charges_tried": ["0", "−1"], "site": "4 of 6", "place_angstrom": [4.92, 8.63, 1.07], "bonds_of_the_Hf_that_was_there_in_r2scan": "O at 2.07, O at 2.09, N at 2.12, N at 2.13, O at 2.13, O at 2.25 Å", "the_host_cells_atoms_by_number_of_bonds_in_r2scan": {"Hf": {"5": 7, "6": 10, "7": 2, "9": 1}, "N": {"3": 12, "4": 8}, "O": {"2": 21, "3": 29}, "Si": {"4": 19, "5": 1}}, "structure_before_relaxing_made_from_the_r2scan_host": {"lattice_angstrom": [[10.876, -0.064, -0.208], [-0.064, 11.077, -0.252], [-0.207, -0.256, 11.695]], "positions_angstrom": {"Hf1": [4.78, 10.76, 4.33], "Hf2": [4.6, 4.97, 7.13], "Hf3": [8.33, 6.34, 6.22], "Hf4": [5.16, 3.08, 9.85], "Hf5": [0.09, 10.51, 6.63], "Hf6": [8.18, 7.62, 2.85], "Hf7": [7.34, 10.61, 2.22], "Hf8": [6.65, -0.38, 10.93], "Hf9": [1.3, 1.28, 0.93], "Hf10": [2.22, 3.99, 10.44], "Hf11": [3.78, 6.69, 9.64], "Hf12": [10.32, 2.46, 8.62], "Hf13": [0.69, 7.73, 10.58], "Hf14": [10.52, 0.1, 3.29], "Hf15": [7.01, 2.77, 0.82], "Hf16": [1.5, 6.82, 6.31], "Hf17": [8.03, 11.08, 7.68], "Hf18": [4.77, 5.28, 1.6], "Hf19": [4.99, 7.99, 6.64], "N20": [1.23, 8.74, 6.93], "N21": [5.94, 4.15, 11.49], "N22": [5.22, 6.91, -0.14], "N23": [10.38, 5.94, 6.03], "N24": [1.42, 2.44, 9.31], "N25": [2.34, 0.2, 10.92], "N26": [2.92, 3.88, 3.04], "N27": [2.6, 6.42, 4.58], "N28": [2.5, 8.68, 9.62], "N29": [9.64, 3.83, 10.02], "N30": [3.97, 4.68, 9.17], "N31": [8.99, 10.16, 6.06], "N32": [3.35, 6.75, 7.4], "N33": [7.63, 6.15, 10.36], "N34": [4.21, 8.77, 4.86], "N35": [0.73, 7.76, 0.91], "N36": [2.93, 9.2, 0.6], "N37": [7.1, 5.98, 1.68], "N38": [9.95, 5.52, 0.33], "N39": [0.99, 3.45, 0.55], "O40": [4.41, 1.54, 3.95], "O41": [8.0, 5.79, 4.16], "O42": [3.06, 1.56, 1.74], "O43": [8.05, 7.36, 7.91], "O44": [10.43, 0.84, 11.08], "O45": [8.97, 2.98, 0.71], "O46": [1.92, 6.05, 10.22], "O47": [5.91, 6.26, 6.28], "O48": [10.16, 6.56, 9.58], "O49": [6.83, 10.48, 4.31], "O50": [2.95, 5.06, 0.72], "O51": [0.26, 1.72, 2.59], "O52": [1.83, -0.13, 8.32], "O53": [3.73, 4.13, 5.65], "O54": [3.91, 1.2, 8.81], "O55": [4.19, 7.27, 2.45], "O56": [6.6, 0.81, 1.16], "O57": [8.64, 1.17, 3.49], "O58": [5.48, 5.11, 3.51], "O59": [5.2, 10.19, 2.43], "O60": [0.64, 0.15, 5.17], "O61": [4.99, 0.52, 6.43], "O62": [2.11, 8.69, 3.16], "O63": [3.95, 9.69, 7.68], "O64": [9.67, 3.47, 4.57], "O65": [7.55, 3.47, 2.97], "O66": [4.72, 9.78, 11.01], "O67": [9.97, 7.06, 2.67], "O68": [0.77, 10.41, 1.72], "O69": [10.16, 0.51, 8.09], "O70": [6.14, -0.03, 8.81], "O71": [5.58, 7.3, 8.75], "O72": [7.81, 8.03, 4.84], "O73": [7.32, 2.53, 5.41], "O74": [7.0, 8.71, 1.55], "O75": [5.14, 3.16, 1.84], "O76": [10.6, 3.35, 6.96], "O77": [6.58, 9.43, 6.66], "O78": [10.43, 9.32, 10.37], "O79": [1.26, 4.31, 5.27], "O80": [3.6, 2.69, 10.92], "O81": [8.03, 4.54, 6.93], "O82": [9.02, 9.62, 2.91], "O83": [6.49, 1.7, 10.66], "O84": [7.12, 8.82, 10.09], "O85": [5.87, 3.34, 7.69], "O86": [8.47, -0.17, 9.84], "O87": [0.91, 5.44, 2.44], "O88": [8.6, 10.68, 0.28], "O89": [8.11, 2.01, 7.83], "Si90": [10.18, 3.81, 0.02], "Si91": [-0.07, 6.49, 1.67], "Si92": [9.51, 10.56, 10.77], "Si93": [2.67, 4.69, 4.55], "Si94": [1.86, 4.35, 1.74], "Si95": [8.36, 2.63, 4.15], "Si96": [4.78, 0.11, 7.95], "Si97": [7.03, 5.05, 3.13], "Si98": [7.62, 9.53, 5.4], "Si99": [3.04, 9.82, 10.88], "Si100": [2.33, 9.36, 8.07], "Si101": [9.25, 5.5, 10.38], "Si102": [1.62, 9.0, 1.64], "Si103": [3.32, 7.76, 3.81], "Si104": [7.16, 7.45, 9.27], "Si105": [10.62, 4.28, 5.64], "Si106": [7.31, 3.11, 6.94], "Si107": [6.72, 6.01, -0.08], "Si108": [2.34, 1.04, 9.47], "Si109": [3.94, 2.45, 2.72], "Al110": [4.92, 8.63, 1.07]}}, "gap_in_hse06_ev": 4.31, "gap_in_r2scan_ev": 3.32, "levels": [{"charges": "0/−1", "above_valence_edge_in_hse06_ev": 0.78, "below_conduction_edge_in_hse06_ev": 3.53, "above_valence_edge_in_r2scan_ev": 0.24, "notes_on_hse06": ["Here the spin changes on the atoms beside the Al, and hardly on the Al itself."]}], "vertical_levels": [{"from_charge": "0", "to_charge": "−1", "above_valence_edge_in_hse06_ev": 1.98, "below_conduction_edge_in_hse06_ev": 2.33}], "states_in_hse06": [{"charge": "0", "unpaired_electrons": 1, "carriers": "on or beside the defect", "lowest_of_the_charges_tried_at_fermi_levels": "below 0.78 eV", "formation_energy_in_r2scan_ev": 3.48, "bonds_of_the_added_Al": "O at 1.84, O at 1.85, O at 1.91, N at 1.98, N at 2.03 Å", "atoms_with_most_spin": [{"atom": "N36", "spin": 0.77, "from_the_added_atom_angstrom": 2.0, "bonds": "Si at 1.76, Si at 1.77, Al at 2.03 Å"}], "other_minima": [{"uncorrected_energy_over_this_in_hse06_ev": -0.45, "unpaired_electrons": 1, "carriers": "some trapped elsewhere in the film"}], "unpaired_electrons_tried_in_either_method": [1], "starts": {"HSE06": 4, "r²SCAN": 11}, "largest_force_ev_per_angstrom": 0.016, "relaxed_positions_of_atoms_that_moved_over_0.15_angstrom": {"Hf8": [6.56, -0.19, 10.9], "Hf12": [10.18, 2.49, 8.55], "Hf14": [10.55, 0.19, 3.17], "Hf15": [7.06, 2.95, 0.8], "Hf17": [8.07, 10.84, 7.98], "N21": [5.95, 4.28, 11.37], "N22": [5.21, 7.05, 0.0], "N24": [1.26, 2.39, 9.43], "N25": [2.21, 0.17, 11.01], "N31": [8.95, 10.08, 6.25], "N33": [7.66, 6.43, 10.4], "N35": [0.99, 7.9, 0.86], "N36": [3.27, 9.25, 0.74], "N38": [10.13, 5.74, 0.19], "O40": [4.53, 1.54, 3.85], "O43": [8.04, 7.23, 7.8], "O44": [10.07, 0.25, 12.37], "O45": [9.03, 3.21, 0.69], "O48": [10.15, 6.64, 9.38], "O51": [0.57, 1.85, 2.82], "O56": [6.79, 0.94, 1.17], "O59": [5.12, 10.11, 2.33], "O60": [0.45, 0.07, 5.16], "O61": [4.78, 0.47, 6.39], "O66": [4.72, 10.04, 10.75], "O67": [10.07, 7.18, 2.54], "O68": [1.14, 10.49, 1.92], "O70": [6.12, 0.18, 8.73], "O71": [5.6, 7.44, 8.84], "O74": [6.82, 8.53, 1.82], "O76": [10.72, 3.26, 6.9], "O78": [10.26, 9.28, 10.41], "O79": [1.23, 4.19, 5.07], "O84": [7.44, 9.21, 9.35], "O86": [8.6, 0.27, 10.21], "O87": [1.02, 5.54, 2.36], "O88": [8.11, 10.1, 0.16], "Si90": [10.21, 4.01, -0.03], "Si91": [0.1, 6.64, 1.59], "Si92": [9.27, 10.36, 11.07], "Si101": [9.25, 5.65, 10.28], "Si102": [1.83, 9.06, 1.74], "Si104": [7.22, 7.6, 9.14], "Al110": [5.02, 8.46, 1.38]}}, {"charge": "−1", "unpaired_electrons": 0, "lowest_of_the_charges_tried_at_fermi_levels": "above 0.78 eV", "formation_energy_in_r2scan_ev": 3.72, "correction_included_in_hse06_ev": 0.36, "bonds_of_the_added_Al": "O at 1.86, O at 1.90, N at 1.94, O at 1.97, N at 2.02 Å", "unpaired_electrons_tried_in_either_method": [0], "starts": {"HSE06": 2, "r²SCAN": 8}, "largest_force_ev_per_angstrom": 0.017, "relaxed_positions_of_atoms_that_moved_over_0.15_angstrom": {"Hf7": [7.25, 10.5, 2.14], "Hf8": [6.54, -0.21, 10.89], "Hf12": [10.19, 2.49, 8.54], "Hf14": [10.55, 0.16, 3.11], "Hf15": [7.04, 2.93, 0.78], "Hf17": [8.07, 10.83, 7.98], "N21": [5.96, 4.26, 11.34], "N22": [5.2, 7.02, -0.03], "N24": [1.26, 2.38, 9.42], "N31": [8.94, 10.06, 6.25], "N33": [7.66, 6.42, 10.4], "N35": [0.84, 7.89, 0.9], "N36": [3.23, 9.18, 0.66], "N38": [10.06, 5.68, 0.23], "O42": [3.13, 1.67, 1.66], "O43": [8.05, 7.21, 7.81], "O44": [10.05, 0.25, 12.36], "O45": [9.01, 3.15, 0.66], "O51": [0.59, 1.82, 2.81], "O56": [6.77, 0.93, 1.15], "O60": [0.42, 0.05, 5.13], "O61": [4.79, 0.5, 6.38], "O66": [4.72, 10.01, 10.71], "O68": [1.13, 10.47, 1.87], "O70": [6.12, 0.18, 8.71], "O71": [5.59, 7.44, 8.83], "O74": [6.77, 8.53, 1.76], "O76": [10.7, 3.27, 6.89], "O78": [10.27, 9.32, 10.37], "O79": [1.22, 4.21, 5.08], "O82": [8.97, 9.6, 2.76], "O84": [7.43, 9.21, 9.34], "O86": [8.59, 0.27, 10.19], "O88": [8.11, 10.09, 0.14], "Si90": [10.19, 3.97, -0.03], "Si91": [0.02, 6.62, 1.62], "Si92": [9.27, 10.36, 11.06], "Si101": [9.25, 5.65, 10.31], "Si102": [1.87, 9.03, 1.66], "Si104": [7.21, 7.59, 9.14], "Al110": [4.93, 8.51, 1.31]}}]}